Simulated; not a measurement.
{"formula": "ZnSiO3", "space_group": "C2/c", "property": "point defect", "of": {"defect": "Al on Si's site"}, "method": {"name": "r²SCAN supercell at one k-point, searched from several starting structures in PBEsol, relaxed in VASP, given its energies by single points in our DFT code, corrected for its size, and set against HSE06's band edges", "program": "VASP 6.6.1 for the supercells' structures, with our DFT code for their energies, our DFT code for the band edges and the permittivity, and pydefect 0.10.1 for the correction", "known_error": "Twenty-four acceptors' levels were 0.26 eV from measured ones on average, and mostly too deep, and localised holes were up to 0.8 eV too deep; formation energies were 0.5 eV off for Schottky and Frenkel pairs, nearly all in halides, and a like calculation of neutral oxygen vacancies was 0.8 eV off. All those tests but the oxygen vacancies' had VASP's energies for the supercells, and not our DFT code's. The cells weren't relaxed again in our DFT code, which would usually change the energies only slightly. A capture's relaxation and emission peak are more sensitive to that."}, "notes": ["Charges from +1 to −1 were calculated, in a supercell of 80 atoms whose images lie 9.8 Å apart. There, at one mean-value k-point, away from Γ, VASP relaxed eight defect structures with PBEsol, and then, with r²SCAN, the best at each charge that the defect held. A relaxation stops, often at its first step in the second functional, once it is predicted to gain under 4 meV more in the first or 8 meV in the second, and that gain is counted. One that runs out of steps may have up to 50 meV left. The size correction (after Kumagai and Oba) uses a static permittivity of 6.1 to 9.9 by axis.", "The remaining notes are on the crystal's structure and ground state.", "The measured crystal that matches it was made under high pressure, and may be only metastable at normal pressure.", "The gap in r²SCAN is typically 20 to 30% too narrow, by our tests."], "caution": "Some of these results are doubtful; see the notes after them.", "values": {"host_band_gap_eV": 5.54, "stable_charges": [0, -1], "further_charges_may_be_stable": true, "transition_levels": [{"charges": "0/-1", "above_valence_band_eV": 1.65, "below_conduction_band_eV": 3.89, "kind": "hole localised at the defect"}], "formation_energy_with_fermi_level_at_valence_band_top_eV": {"+1": null, "0": 2.08, "-1": 3.74}, "formation_energy_with_fermi_level_in_mid_gap_eV": 0.97, "growth_for_these_energies": {"favours_the_defect": "most", "chemical_potentials_from_elements_at_0_K_eV": {"Al": -6.79, "Si": -6.86}, "in_equilibrium_with": ["the phases into which the crystal would decompose, in its place", "O₂ gas at 1000 K and 1 bar", "solid Zn₂SiO₄ from the Materials Project", "solid ZnAl₂O₄ from the Materials Project"]}, "unpaired_electrons": {"0": 1, "-1": 0}, "capture_of_a_carrier": {"charge_before": 0, "captures": "electron", "zero_phonon_line_eV": 3.89, "relaxation_energy_eV": 1.14, "mean_phonon_energy_meV": 64, "huang_rhys_factor": 18.0, "classical_barrier_to_nonradiative_capture_eV": 1.65, "emission_peak_if_radiative_eV": 2.75, "emission_width_at_300_K_eV": 0.69}}, "structure": {"cell": {"a": 9.8, "b": 9.204, "c": 5.294, "beta": 111.72}, "sites": [["Zn", "4e", 0, 0.109, 0.25], ["Zn", "4e", 0, 0.766, 0.25], ["Si", "8f", 0.1976, 0.4154, 0.2334], ["O", "8f", 0.1207, 0.2606, 0.1253], ["O", "8f", 0.1231, 0.0865, 0.644], ["O", "8f", 0.1448, 0.4735, 0.4737]], "relaxed_in": "r²SCAN", "starting_structure": "a measured one from the Crystallography Open Database"}, "ground_state": {"method": "r²SCAN", "program": "our DFT code", "energy_above_hull_meV_per_atom": 28, "magnetic_order": "none"}, "notes_on_the_results": {"notes": ["Aligned by the mean electrostatic potential, HSE06's valence-band top lies 0.98 eV below r²SCAN's, and its conduction-band bottom 0.37 eV above r²SCAN's, whose gap is 4.19 eV with the supercell's settings. Unless it is said below, a deep level stays put while those edges move, so its depth changes by that edge's shift.", "The formation energies and levels are from single points in our DFT code with r²SCAN, at the same k-point, on the structures that VASP relaxed: the perfect cell's and the defect's at charges of +1, 0 and −1, and also as the trapped hole distorts it. The elements' energies are our DFT code's too, as the chemical potentials are. The structures, the spins, the orbitals that decide which states count and the relaxation that follows a capture are VASP's. So are r²SCAN's own gap and band edges above, and the energy by which the perfect crystal traps a carrier, which therefore compares only roughly with the energies here.", "At the level (0/−1) the hole is localised on a single O (one with 1 Al and 2 Zn neighbours). Its energy is taken from the orbital that it empties, in the distorted cell with that orbital filled, since r²SCAN would spread it out, and moves with the valence-band top from r²SCAN to HSE06. It isn't known whether the defect can turn positive, since no starting structure put a second hole into the first one's distortion.", "At a charge of −1, it has 4 O at 1.73 to 1.76 Å, where Si had 4 O at 1.63 Å. At a charge of 0 the defect has the localised hole. 81% of its orbital is on one O. The O's bond to Al, of 1.73 Å, lengthens by 0.10 Å, and its 2 bonds to Zn, of 1.87 to 1.99 Å, lengthen by between 0.06 and 0.20 Å.", "At a charge of +1 it or the atoms near it can rearrange, but the best such structure that was found didn't come out stable: it has 4 O at 1.68 to 1.84 Å, where Si had 4 O at 1.63 Å, and lies 0.4 Å off the site, and one O atom has moved 1.2 Å off its site.", "These energies put the crystal 28 meV per atom above its competing phases of other formulas, which is within the functional's error, so it is taken as level with them, which narrows the chemical potentials' range or fixes them.", "At a charge of 0 the defect can capture an electron from the conduction-band bottom, which frees 3.89 eV. The atoms then move, by 2.6 amu^½ Å in mass-weighted distance, and give 1.14 eV to phonons, so the emission peaks at 2.75 eV. Of that relaxation, 0.42 eV is the correction for the cell's size, mostly for the ions' polarisation beyond it. The motion and its forces are only those within the cell. By the forces that set off that motion, the phonons' mean energy is 64 meV, and so the Huang–Rhys factor is 18. That makes the band 0.64 eV wide at half its height in the cold, and 0.69 eV at 300 K. The two states' parabolas cross 1.7 eV up, which is the classical barrier to capture without light. Any error in HSE06's gap passes into these energies. Stiff modes rule the phonons' mean energy, so the Huang–Rhys factor is a lower bound. In our tests in GaN, this method's emission peaks were 0.15 to 0.9 eV too low.", "By this method a hole also traps itself in the perfect crystal, by 0.60 eV, so no more than the rest of its depth binds it to the defect.", "O₂ is taken as no richer than at 1000 K and 1 bar, and all else is at 0 K. With the Fermi level less than 1.81 eV below the conduction-band bottom its energy is below zero, so it would form until it had pushed the Fermi level back.", "Only the nearest neighbours are listed, so longer bonds may be left out. HSE06 often makes so wide a gap too narrow, by a few tenths of an eV or, in the widest, by over 2 eV, so levels may lie further from one edge or both than is given, and one just inside the true gap may be missed. The edges' error also passes into the formation energies of charged states, and of those with a shallow or localised carrier.", "With two or more holes, this defect may have a lower structure than the search found, since two O atoms can then bond, and not every pair was tried. So the values that this is likeliest to change aren't given, and the others are for the structures that were found."]}, "run_times": {"this_property": ["Our DFT code, r²SCAN single point, 6 runs: from 14 s (20 atoms, 45 k-points) to 44 s (80 atoms, 1 k-point, spin-polarised) on 4 vCPUs (Intel Xeon), summing to 2.4 min.", "Our DFT code, HSE06 single point with band energies (20 atoms, 24 k-points, bands at 1 k-point): 40 s on 16 vCPUs (AMD EPYC).", "Our DFT code, r²SCAN single point with band energies, 2 runs (20 atoms, 90 k-points): 15 s (bands at 4 k-points) and 17 s (bands at 14 k-points) on 4 vCPUs.", "Our DFT code, r²SCAN DFPT Γ-point phonons, permittivity and Born charges with their ground state (20 atoms, 45 k-points, further k-points of its own for the field's response): 4 s on one H100 GPU.", "pydefect, finite-size charge corrections, 14 runs: 2 to 4 s each on 4 vCPUs (AMD EPYC), summing to 35 s.", "Its runs, timed or not, include those on the perfect crystal, and any on an element, but not those behind its hull of competing phases."]}}